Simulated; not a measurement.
{"formula": "RuIn3", "space_group": "P4_2/mnm", "property": "sound speeds, the Debye temperature, and rough estimates of the thermal conductivity", "method": {"name": "Christoffel's equation for sound, starting from the crystal as relaxed in optB88-vdW", "program": "VASP 6.6.1", "run_in": "optB88-vdW", "by_quantity": ["Debye temperature, longitudinal speed of sound, transverse speed of sound: optB88-vdW, from the elastic constants"], "in_general": "The elastic constants, from strained cells in the ground state's own method, give the speeds and the Debye temperature. Cahill's model gives the conductivity of a glass, and Slack's formula a rough one for the crystal, with no scattering calculated and the anharmonicity guessed from Poisson's ratio. In our test on 51 measured crystals, with r²SCAN's elastic constants, Slack's was typically off by a factor of 2.6, either way. The ground state's own program gives the stresses. Our own scripts fit the elastic constants to them, and apply the published formulas."}, "structure": {"cell": {"a": 7.079, "c": 7.352}, "sites": [["Ru", "4f", 0.1554, 0.1554, 0], ["In", "4c", 0, 0.5, 0], ["In", "8j", 0.3445, 0.3445, 0.2626]], "relaxed_in": "optB88-vdW", "starting_structure": "a calculated one from the Materials Project"}, "values": {"longitudinal_sound_speed_of_a_polycrystal_in_km/s": 4.27, "shear_sound_speed_of_a_polycrystal_in_km/s": 2.42, "Debye_mean_of_the_sound_speeds_in_km/s": 2.68, "highest_sound_speed_in_any_direction_in_km/s": 4.5, "lowest_sound_speed_in_any_direction_in_km/s": 1.97, "acoustic_impedance_of_a_polycrystal_in_MRayl": 34.3, "Debye_temperature_from_the_elastic_constants_in_K": 280, "least_lattice_thermal_conductivity_at_300_K_by_Cahill's_model_in_W/(m_K)": 0.59, "lattice_thermal_conductivity_at_300_K_by_Slack's_formula_in_W/(m_K)": 4.7}, "notes_on_the_results": {"notes": ["Sound, from the elastic constants by VASP's optB88-vdW: in a polycrystal 4.27 km/s lengthwise and 2.42 in shear, from a bulk modulus of 83.8 GPa, a shear modulus of 47.1 GPa and a density of 8.03 g/cm³. Its acoustic impedance is 34.3 MRayl.", "The three waves' speeds in km/s are 4.24, 2.70 and 2.64 along a; 3.67, 2.70 and 2.70 along c. Over all directions they range from 1.97 to 4.50.", "Debye temperature: 280 K, from a mean speed of 2.68 km/s, which is over the single crystal's directions and weights the slowest waves most.", "Cahill's model gives 0.59 W/(m K) at 300 K for the conductivity that its lattice would have as a glass, which is roughly the least that it could have.", "Slack's formula gives 4.7 W/(m K) at 300 K, for 16 atoms in the primitive cell and a Grüneisen parameter of 1.57, which is only guessed from Poisson's ratio, 0.26. No scattering of phonons was calculated."]}, "run_times": {"this_calculation": ["The learned potential PET-OMat, finite-difference Hessian to precondition DFT's relaxation, 4 runs (16 atoms): 11 s each on 4 vCPUs (AMD EPYC), summing to 44 s.", "VASP, optB88-vdW relaxation in a fixed cell for the elastic constants, 4 runs (16 atoms, 8×8×8 k-mesh): from 32 min (3 steps) to 58 min (5 steps) on 32 vCPUs, summing to 3.1 h.", "Together these used 99 vCPU-hours."]}}